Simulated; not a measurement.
{"formula": "V2O5", "space_group": "C2/m", "property": "band gap", "method": {"name": "HSE06, without phonons or spin–orbit coupling, but for the values that name the coupling", "program": "dft", "known_error": "In our tests on 25 oxides of early transition metals to which it gave 2 to 4 eV, HSE06 missed the measured gap, mostly an edge of absorption, by 0.4 eV on average, and was usually too wide."}, "notes": ["Coordinates of k are in the reciprocal axes of the conventional cell."], "caution": "The crystal's structure or ground state is in some doubt; see the notes after the results.", "structure": {"cell": {"a": 11.509, "b": 3.539, "c": 4.241, "beta": 90.38}, "sites": [["V", "4i", 0.1483, 0, 0.1091], ["O", "2a", 0, 0, 0], ["O", "4i", 0.1467, 0, 0.4811], ["O", "4i", 0.3186, 0, 0.9988]], "relaxed_in": "r²SCAN+rVV10", "starting_structure": "a calculated one from the Alexandria database"}, "values": {"band_gap_eV": 3.14, "gap_type": "indirect", "valence_top_at": "zone-boundary point k = (1, 0, −0.5)", "conduction_bottom_at": "zone-boundary point k = (1, 0, 0)", "least_direct_gap_eV": 3.31, "least_direct_gap_at": "zone-boundary point k = (1, 0, −0.5)", "band_gap_with_spin_orbit_eV": 3.14}, "measured": ["Measured on V2O5 (Pmmn): band gap 2.4 eV.", "Measured on V2O5 (orthorhombic alpha-V2O5, Pmmn): optical gap 2.47 eV (powder, UV-Vis absorption).", "Measured on V2O5 (layered bulk V2O5, Pmmn): optical gap 2.35 eV (optical measurement from earlier literature).", "Measured on V2O5 (Pmmn): smallest direct gap 2.3 eV (powder, diffuse reflectance)."], "ground_state": {"method": "r²SCAN+rVV10", "program": "dft", "energy_above_hull_meV_per_atom": 15, "band_gap_eV": 1.91, "magnetic_order": "none"}, "notes_on_the_results": {"notes": ["Spin–orbit coupling doesn't change the gap in r²SCAN on this structure, and so is taken not to change HSE06's.", "The remaining notes are on the crystal's structure and ground state.", "The crystal's relaxation moved far from the starting structure.", "The crystal's relaxation began in space group P-1 with 14 atoms in the primitive cell, and ended within 0.03 Å of the higher symmetry of space group C2/m.", "The crystal lies 15 meV per atom above another structure of this formula, one from our own calculations in space group P4/n."]}, "run_times": {"this_property": ["HSE06 single point with band energies (7 atoms, 120 k-points, bands at 4 k-points): 12 s on 16 vCPUs (AMD EPYC).", "r²SCAN single point, 2 runs (7 atoms): 6 s (120 k-points) and 8 s (480 k-points) on 4 vCPUs (AMD EPYC).", "r²SCAN single point with band energies, 2 runs (7 atoms, 120 k-points): 7 s (bands at 18 k-points) and 8 s (bands at 165 k-points) on 4 vCPUs (AMD EPYC).", "r²SCAN+SOC single point with band energies (7 atoms, 120 k-points, with a search for the band edges over many further k-points): 10 s on 16 vCPUs (AMD EPYC).", "Together these used 7.8 vCPU-minutes.", "Of these, the runs added for a study of the band edges with spin–orbit coupling (methods run: r²SCAN, r²SCAN+SOC) used 4.6 vCPU-minutes.", "A calculation may also rest on runs that weren't added for it."]}}